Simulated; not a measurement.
{"material": "K6ZnBi5", "space_group": "Pmmn (59)", "method": "Plane-wave PAW DFT in our DFT code, on a perfect, fully ordered crystal, which may really be disordered, or stable only at another pressure or temperature. The main method, r²SCAN, relaxed it at 0 K within its space group, and searched its primitive cell for a lower electronic or magnetic state. Its Fermi surface is in r²SCAN, PBEsol, LAK (the meta-GGA of Lebeda, Aschebrock and Kümmel), HSE06 and r²SCAN with spin–orbit coupling, all from that structure and any moments, with no further search. Spin–orbit coupling is left out unless it's named. The interpolated bands were cut into sheets at a row of energies, for a thermal mean at 295 K, and Chambers's formula was summed over the electrons' semiclassical orbits on them, without magnetic breakdown. Except in any section on phonons, the scattering isn't calculated. Every state is assumed to have either the same mean free path λ or the same relaxation time, whose size then cancels from the weak-field Hall coefficient. The Hall tensors for assumed scattering in r²SCAN, PBEsol, LAK, HSE06 and r²SCAN with spin–orbit coupling, at 295 and 0 K, and any bands' parts of them, come instead from further runs, in which our own code summed the weak-field limit of Chambers's formula over the sheets' triangles, with no orbits. Those sheets were cut at the usual accuracy. In PBEsol, LAK and HSE06 that sum took a denser row of energies, since its terms change sharply with energy.", "definitions": "The Hall tensor R is that of E = (R B) × J, and is negative for electrons. Its mean is a third of its trace. The Hall density is 1/|eR|, from that mean, and counts the carriers only for a single round pocket. ρλ is the resistivity times an equal path, and its mean is that of the mean conductivity. The Hall mobility is the size of the mean R over the mean resistivity, so in an anisotropic metal it mixes directions. It's left out where the anisotropy is extreme, or puts it above the mobility for every choice of axes. The ballistic conductance is per area of the named plane. x lies along a, y in the plane of a and b, and z at right angles to both.", "tests": "Our tests, as shares of a Hall tensor's largest component (or of 0.5e-10 m³/C, if that is more), for assumed scattering: in the main method, finer meshes and sheets moved about 4,000 metals' tensors at 0 K by a median 0.3%, about one in 100 by over 10%, and the worst by 56%. Our own sum over the triangles stands in for the orbits where the usual sheets failed, where ρλ differs over tenfold between directions, or where the tensors at 0 and 295 K lie very far apart. In PBEsol, VASP with BoltzTraP2 repeated 131 cells of up to 8 atoms within a median 2.5% for equal paths and 5% for equal times, though a tenth were over about 20% off, and the worst 73%. The finer settings moved the mean transverse magnetoresistance at 100 T nm by a median 0.3% of itself and up to 20%, where it's over 0.001%. HSE06's k-mesh is twice as coarse as the others', and neither it nor the phonons' meshes were tested.", "lab_check": "Our Hall coefficients missed their lab check, which was fixed beforehand for equal paths. In 15 nonmagnetic compounds at room temperature, two of them silicides and none an aluminide, the main method's differed from the measured ones by a median 59%, with one sign wrong, and 5 of 14 elements' signs were wrong too. For equal times the compounds' differed by 57%, with no sign wrong. With the phonons' own scattering they differed by 39%, with no sign wrong, in the 14 that gave a value. Most of the measurements are of films or were read off figures, and three doubtful ones were left out. Other studies of three of our worst misses, which we looked for only afterwards, differ from those used by up to tenfold and lie nearer to ours, so these figures may overstate our errors up to twofold.", "doubts": ["Dispersion may matter to its structure, and was left out, so any weakly bound layers or chains may lie too far apart.", "Some of these results are doubtful; see the notes after them."], "with_the_phonons'_scattering": "Its phonons weren't calculated, so its stability is unchecked too.", "Hall_coefficient_at_295_K_for_assumed_scattering_1e-10_m3_C": {"r²SCAN": {"equal_mean_free_paths": {"field along a": 438.0, "field along b": 63.8, "field along c": 42.2, "mean": 181.0}, "equal_relaxation_times": {"field along a": -476.0, "field along b": -38.3, "field along c": -9.14, "mean": -174.0}}, "PBEsol": {"equal_mean_free_paths": {"field along a": -441.0, "field along b": 30.7, "field along c": 41.3, "mean": -123.0}, "equal_relaxation_times": {"field along a": -837.0, "field along b": -34.8, "field along c": -16.0, "mean": -296.0}}, "LAK": {"equal_mean_free_paths": {"field along a": -137.0, "field along b": 41.7, "field along c": 43.9, "mean": -17.2}, "equal_relaxation_times": {"field along a": -573.0, "field along b": -34.6, "field along c": -8.72, "mean": -205.0}}, "HSE06": {"equal_mean_free_paths": {"field along a": -216.0, "field along b": 55.3, "field along c": 17.5, "mean": -47.9}, "equal_relaxation_times": {"field along a": -670.0, "field along b": -36.2, "field along c": -9.04, "mean": -238.0}}, "r²SCAN with spin–orbit coupling": {"equal_mean_free_paths": {"field along a": 1590.0, "field along b": 110.0, "field along c": 72.8, "mean": 590.0}, "equal_relaxation_times": {"field along a": 365.0, "field along b": -7.5, "field along c": 25.0, "mean": 128.0}}}, "its_mean_for_equal_paths": {"sign": "The methods disagree on its sign.", "range_across_methods_1e-10_m3_C": 713.0, "as_percent_of_their_mean_size": 370.0, "equal_times_give_the_opposite_sign_in": ["r²SCAN"]}, "from_that_mean": {"PBEsol": {"sign": "as of electrons", "Hall_density_1e22_per_cm3": 0.0507, "Hall_density_per_atom": 0.0208}, "LAK": {"sign": "as of electrons", "Hall_density_1e22_per_cm3": 0.363, "Hall_density_per_atom": 0.149}, "HSE06": {"sign": "as of electrons", "Hall_density_1e22_per_cm3": 0.13, "Hall_density_per_atom": 0.0534}, "r²SCAN with spin–orbit coupling": {"sign": "as of holes", "Hall_density_1e22_per_cm3": 0.0106, "Hall_density_per_atom": 0.00434}}, "by_band_in_r²SCAN_for_equal_paths": {"about": "The bands near the Fermi level, upwards in energy, but for those with next to no part. Two that a screw axis sticks together on a face of the zone count as one.", "bands": [{"percent_of_the_conductivity": 0.0, "part_of_the_mean_Hall_coefficient_1e-10_m3_C": 86.0}, {"percent_of_the_conductivity": 8.0, "part_of_the_mean_Hall_coefficient_1e-10_m3_C": 198.0}, {"percent_of_the_conductivity": 91.9, "part_of_the_mean_Hall_coefficient_1e-10_m3_C": -102.0}]}, "magnetoresistance": {"about": "The rise of the resistivity in a field, in % and to no finer than 0.001, for equal paths. It depends only on the field times the path. A mean is over fields and currents along x, y and z. These values have no lab check.", "transverse_mean": {"r²SCAN": {"100 T nm": 1.9, "1000 T nm": 100.0}, "PBEsol": {"100 T nm": 2.2, "1000 T nm": 120.0}, "LAK": {"100 T nm": 1.8, "1000 T nm": 110.0}, "HSE06": {"100 T nm": 1.7, "1000 T nm": 100.0}, "r²SCAN with spin–orbit coupling": {"100 T nm": 2.4, "1000 T nm": 140.0}}, "longitudinal_mean": {"r²SCAN": {"100 T nm": 1.5, "1000 T nm": 44.0}, "PBEsol": {"100 T nm": 1.7, "1000 T nm": 54.0}, "LAK": {"100 T nm": 1.6, "1000 T nm": 50.0}, "HSE06": {"100 T nm": 1.3, "1000 T nm": 47.0}, "r²SCAN with spin–orbit coupling": {"100 T nm": 0.71, "1000 T nm": 14.0}}, "in_r²SCAN_at_100_T_nm": {"field along x": {"current along x": 0.0, "current along y": 0.29, "current along z": 0.32}, "field along y": {"current along x": 0.057, "current along y": 1.4, "current along z": 6.6}, "field along z": {"current along x": 0.079, "current along y": 3.9, "current along z": 3.1}}}, "Fermi_surface": {"r²SCAN": {"rho_lambda_1e-16_ohm_m2": {"along a": 53.1, "along b": 5290.0, "along c": 11700.0, "mean": 157.0}, "mean_speed_1e5_m_s": 3.5, "ballistic_conductance_1e15_S_m2": {"(001)": 0.00454, "(100)": 0.0948, "(010)": 0.00733, "(110)": 0.0892, "(101)": 0.0855, "(011)": 0.00626, "(111)": 0.0813}}, "PBEsol": {"rho_lambda_1e-16_ohm_m2": {"along a": 53.8, "along b": 5480.0, "along c": 9230.0, "mean": 159.0}, "mean_speed_1e5_m_s": 3.45, "ballistic_conductance_1e15_S_m2": {"(001)": 0.00509, "(100)": 0.0935, "(010)": 0.00727, "(110)": 0.088, "(101)": 0.0844, "(011)": 0.00654, "(111)": 0.0803}}, "LAK": {"rho_lambda_1e-16_ohm_m2": {"along a": 54.1, "along b": 5910.0, "along c": 11400.0, "mean": 160.0}, "mean_speed_1e5_m_s": 3.61, "ballistic_conductance_1e15_S_m2": {"(001)": 0.00462, "(100)": 0.093, "(010)": 0.00702, "(110)": 0.0875, "(101)": 0.0839, "(011)": 0.00617, "(111)": 0.0798}}, "HSE06": {"rho_lambda_1e-16_ohm_m2": {"along a": 56.4, "along b": 7190.0, "along c": 14700.0, "mean": 167.0}, "mean_speed_1e5_m_s": 4.2, "ballistic_conductance_1e15_S_m2": {"(001)": 0.00393, "(100)": 0.0892, "(010)": 0.00627, "(110)": 0.0839, "(101)": 0.0805, "(011)": 0.00541, "(111)": 0.0766}}, "r²SCAN with spin–orbit coupling": {"rho_lambda_1e-16_ohm_m2": {"along a": 56.4, "along b": 4320.0, "along c": 4880.0, "mean": 165.0}, "mean_speed_1e5_m_s": 3.18, "ballistic_conductance_1e15_S_m2": {"(001)": 0.00584, "(100)": 0.0895, "(010)": 0.00691, "(110)": 0.0843, "(101)": 0.0808, "(011)": 0.0063, "(111)": 0.0769}}}, "at_0_K": {"Hall_coefficient_1e-10_m3_C": {"r²SCAN": {"equal_mean_free_paths": {"field along a": -560.0, "field along b": 1.73, "field along c": 0.727, "mean": -186.0}, "equal_relaxation_times": {"field along a": -585.0, "field along b": -43.1, "field along c": -11.7, "mean": -213.0}}, "PBEsol": {"equal_mean_free_paths": {"field along a": -376.0, "field along b": 1.09, "field along c": 0.679, "mean": -125.0}, "equal_relaxation_times": {"field along a": -425.0, "field along b": -34.5, "field along c": -17.4, "mean": -159.0}}, "LAK": {"equal_mean_free_paths": {"field along a": -601.0, "field along b": 1.72, "field along c": 0.884, "mean": -199.0}, "equal_relaxation_times": {"field along a": -632.0, "field along b": -37.1, "field along c": -10.4, "mean": -227.0}}, "HSE06": {"equal_mean_free_paths": {"field along a": -715.0, "field along b": 1.79, "field along c": 0.794, "mean": -237.0}, "equal_relaxation_times": {"field along a": -733.0, "field along b": -38.5, "field along c": -9.27, "mean": -260.0}}, "r²SCAN with spin–orbit coupling": {"equal_mean_free_paths": {"field along a": 226.0, "field along b": -0.514, "field along c": -0.307, "mean": 75.2}, "equal_relaxation_times": {"field along a": 252.0, "field along b": -39.0, "field along c": 19.2, "mean": 77.4}}}, "largest_change_of_a_component_with_finer_meshes_and_sheets_in_r²SCAN": {"equal_mean_free_paths": {"1e-10_m3_C": 14.0, "percent_of_the_largest_component": 2.6}, "equal_relaxation_times": {"1e-10_m3_C": 14.0, "percent_of_the_largest_component": 2.4}}}, "copper_calculated_likewise": {"Hall_coefficient_at_295_K_1e-10_m3_C": {"with_the_phonons'_scattering": {"r²SCAN": -0.399, "PBEsol": -0.389, "RPBE": -0.477}, "equal_mean_free_paths": {"r²SCAN": -0.357, "PBEsol": -0.358, "LAK": -0.35, "HSE06": -0.375}, "equal_relaxation_times": {"r²SCAN": -0.452, "PBEsol": -0.453, "LAK": -0.444, "HSE06": -0.472}}, "transverse_magnetoresistance_at_100_T_nm_percent": {"r²SCAN": 0.027, "PBEsol": 0.027, "LAK": 0.027, "HSE06": 0.028}}, "structure_in_r²SCAN": {"conventional_cell": {"lengths_A": [5.536, 15.3418, 11.585], "angles_deg": [90.0, 90.0, 90.0]}, "primitive_vectors_A": [[5.536, 0.0, 0.0], [0.0, 15.3418, 0.0], [0.0, 0.0, 11.585]], "fractional_sites": [["K", 0.0, 0.0, 0.1083], ["K", 0.5, 0.5, 0.8917], ["K", 0.0, 0.0, 0.7541], ["K", 0.5, 0.5, 0.2459], ["K", 0.0, 0.868, 0.4399], ["K", 0.0, 0.132, 0.4399], ["K", 0.5, 0.368, 0.5601], ["K", 0.5, 0.632, 0.5601], ["K", 0.0, 0.2678, 0.8149], ["K", 0.0, 0.7322, 0.8149], ["K", 0.5, 0.7678, 0.1851], ["K", 0.5, 0.2322, 0.1851], ["Zn", 0.0, 0.5, 0.4602], ["Zn", 0.5, 0.0, 0.5398], ["Bi", 0.0, 0.5, 0.6901], ["Bi", 0.5, 0.0, 0.3099], ["Bi", 0.0, 0.3524, 0.3307], ["Bi", 0.0, 0.6476, 0.3307], ["Bi", 0.5, 0.8524, 0.6693], ["Bi", 0.5, 0.1476, 0.6693], ["Bi", 0.0, 0.401, 0.082], ["Bi", 0.0, 0.599, 0.082], ["Bi", 0.5, 0.901, 0.918], ["Bi", 0.5, 0.099, 0.918]]}, "notes_on_the_results": {"doubts": ["In r²SCAN, PBEsol, LAK, HSE06 and r²SCAN with spin–orbit coupling its Fermi surface is small, so a slight shift of its bands or slight doping could change these values greatly.", "In HSE06 the program warned of a possible lower state, with a gap or unpaired spins, though true metals can get that warning too. None was searched for.", "The mean Hall coefficient's sign depends on the scattering: r²SCAN's for equal paths is the opposite of that for equal times, and so may be wrong.", "In r²SCAN its ρλ differs 220-fold between directions, so a polycrystal's Hall coefficient can lie far from this mean.", "In r²SCAN, PBEsol, LAK, HSE06 and r²SCAN with spin–orbit coupling it conducts so poorly in some direction that the Hall components with the current or the Hall voltage along it, and so their mean, may be numerically unsure.", "In r²SCAN the Hall tensor's terms change sharply with energy, which our row of energies may not resolve, so at 295 K it may be 10% off or more."]}, "run_times": ["r²SCAN relaxation of the crystal, with a search for lower electronic states, in our DFT code (24 atoms): 330 s on 32 vCPUs (AMD EPYC).", "r²SCAN Fermi sheets at 295 K, with their orbits in a magnetic field, in our DFT code (24 atoms): 235 s on 16 vCPUs (Intel Xeon).", "r²SCAN Fermi sheets at 0 K, with their orbits in a magnetic field, in our DFT code, 2 runs (24 atoms): 58 to 120 s each on 16 vCPUs (AMD EPYC).", "PBEsol Fermi sheets at 295 K, with their orbits in a magnetic field, in our DFT code (24 atoms): 194 s on 16 vCPUs (Intel Xeon).", "PBEsol Fermi sheets at 0 K, with their orbits in a magnetic field, in our DFT code (24 atoms): 125 s on 16 vCPUs (AMD EPYC 9755).", "LAK Fermi sheets at 295 K, with their orbits in a magnetic field, in our DFT code (24 atoms): 118 s on 16 vCPUs (AMD EPYC).", "LAK Fermi sheets at 0 K, with their orbits in a magnetic field, in our DFT code (24 atoms): 292 s on 16 vCPUs (AMD EPYC 9755).", "HSE06 Fermi sheets at 295 K, with their orbits in a magnetic field, in our DFT code (24 atoms): 994 s on 16 vCPUs (Intel Xeon).", "HSE06 Fermi sheets at 0 K, with their orbits in a magnetic field, in our DFT code (24 atoms): 989 s on 16 vCPUs (Intel Xeon).", "r²SCAN with spin–orbit coupling Fermi sheets at 295 K, with their orbits in a magnetic field, in our DFT code (24 atoms): 219 s on 16 vCPUs (AMD EPYC).", "r²SCAN with spin–orbit coupling Fermi sheets at 0 K, with their orbits in a magnetic field, in our DFT code (24 atoms): 501 s on 16 vCPUs (Intel Xeon).", "r²SCAN Fermi sheets at 295 K, for the sum over their triangles, in our DFT code (24 atoms): 160 s on 16 vCPUs (AMD EPYC).", "PBEsol Fermi sheets at 295 K, for the sum over their triangles, in our DFT code, 2 runs (24 atoms): 147 to 272 s each on 16 vCPUs (AMD EPYC).", "LAK Fermi sheets at 295 K, for the sum over their triangles, in our DFT code, 2 runs (24 atoms): 587 to 1,356 s each on 16 vCPUs (Intel Xeon).", "HSE06 Fermi sheets at 295 K, for the sum over their triangles, in our DFT code, 2 runs (24 atoms): 1,857 to 2,227 s each on 16 vCPUs (AMD EPYC).", "r²SCAN with spin–orbit coupling Fermi sheets at 295 K, for the sum over their triangles, in our DFT code, in which at least one calculation stopped for want of memory: 256 s on 16 vCPUs (Intel Xeon).", "r²SCAN with spin–orbit coupling Fermi sheets at 295 K, for the sum over their triangles, in our DFT code (24 atoms): 379 s on 32 vCPUs (AMD EPYC).", "r²SCAN Fermi sheets at 0 K, for the sum over their triangles, in our DFT code (24 atoms): 143 s on 16 vCPUs (AMD EPYC)."]}